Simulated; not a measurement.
{"formula": "AmHg2Cd", "space_group": "Fm-3m", "property": "relaxed structure and formation energy", "method": {"name": "r²SCAN", "program": "dft", "known_error": "On compounds of Pa to Cm in our tests, with or without rVV10, it missed over 50 measured formation enthalpies by 0.07 to 0.08 eV per atom and 147 volumes by 2.2% on average."}, "notes": ["DFT took every step of the relaxation. No distortion of lower symmetry was looked for, except any that an order of spins or orbitals brings, so the crystal may be unstable against one.", "The values with spin–orbit coupling rest on a further run, with no atom moved and the spins started along c. All the others leave it out. With Pa to Cm we haven't tested the coupling's effect on the formation energy against measurement, and it can differ much between functionals and between programs.", "The hull is built from a list of measured and predicted phases of these elements, in the same method. Most of those were relaxed by a learned potential and then loosely by DFT, which in a few left the potential's cell as it was.", "In our tests the cohesive energies of Th to Cm missed by up to 1 eV per atom.", "The density takes Am's mass number as 243.", "The states at the Fermi level are averaged over about 0.1 eV.", "Our list of phases has no other structure of this formula, so none was compared.", "Nearly all the compounds of Am from which the hull is built are copies of like elements' compounds, so a missing competing phase is likelier than usual.", "A partly filled 5f shell has several states in r²SCAN, and a calculation can end in one that is up to 0.1 eV per atom above the lowest, with another gap and another ranking of the magnetic orders. In our tests, r²SCAN's volumes for metals with moments on americium ran from 4 to 15% too large. In our tests against measurement, r²SCAN bound trivalent americium too weakly, by about 0.8 eV for each Am atom, and tetravalent by 0.4. So it can make americium divalent where it really isn't.", "The moments on americium are the spins alone, without the orbital moment. In trivalent americium, the usual kind, the orbital moment cancels the spin, so americium may really have no moment.", "Americium has no stable isotope, so this crystal is radioactive.", "DFT can miss strong correlation in the 5f bands of americium, so the real states at the Fermi level may be quite different.", "r²SCAN can give a metal moments that are too large, or that the real one lacks, and can choose the wrong order."], "caution": "Some of these results are doubtful; see the notes after them.", "values": {"formation_energy_eV_per_atom": -0.383, "energy_above_hull_meV_per_atom": 0, "cohesive_energy_eV_per_atom": 1.45, "band_gap_eV": 0.0, "states_at_fermi_level_per_eV_per_atom": 0.5, "unenhanced_sommerfeld_coefficient_mJ_per_K2_per_mol_of_atoms": 1.19, "density_g_per_cm3": 12.9, "volume_Å3_per_atom": 24.35, "magnetic_order": "antiferromagnetic", "kind_of_order_is_decided_in_this_method": true, "net_moment_μB_per_formula_unit": 0.0, "formation_energy_with_spin_orbit_eV_per_atom": -0.416, "band_gap_with_spin_orbit_eV": 0.0, "states_at_fermi_level_with_spin_orbit_per_eV_per_atom": 0.62, "dimensions_of_bonding": 3, "is_polar": false, "nearest_neighbours_Å": {"Am–Hg": 3.16, "Hg–Cd": 3.16}, "neighbours": {"Am": "8 Hg at 3.16 Å and 6 Cd at 3.65 Å", "Hg": "4 Cd at 3.16 Å and 4 Am at 3.16 Å", "Cd": "8 Hg at 3.16 Å and 6 Am at 3.65 Å"}, "shortest_distances_of_other_pairs_Å": {"Hg–Hg": 3.65}, "lowest_mixture_of_other_formulas": [{"formula": "AmHg2", "space_group": "P6/mmm", "share_of_atoms": 0.545, "formation_energy_eV_per_atom": -0.457, "structure_is_by_analogy": true}, {"formula": "AmCd11", "space_group": "Pm-3m", "share_of_atoms": 0.273, "formation_energy_eV_per_atom": -0.141, "structure_is_by_analogy": true}, {"formula": "AmHg3", "space_group": "P6_3/mmc", "share_of_atoms": 0.182, "formation_energy_eV_per_atom": -0.39, "structure_is_by_analogy": true}], "energy_above_that_mixture_meV_per_atom": -25}, "structure": {"cell": {"a": 7.304}, "sites": [["Am", "4a", 0, 0, 0], ["Hg", "8c", 0.25, 0.25, 0.25], ["Cd", "4b", 0.5, 0.5, 0.5]], "relaxed_in": "r²SCAN", "before_relaxation": {"source": "a guess, made by putting other elements into another crystal's structure, with its cell estimated from like compounds, by learned potentials and a fit to DFT's volumes", "space_group": "Fm-3m", "cell": {"a": 7.321}, "sites": [["Am", "4a", 0, 0, 0], ["Hg", "8c", 0.25, 0.25, 0.25], ["Cd", "4b", 0.5, 0.5, 0.5]]}}, "notes_on_the_results": {"notes": ["One compound that might be among its lowest competing phases, Am₁₃Cd₅₈ (structure by analogy, space group P6_3/mmc, with 142 atoms in its primitive cell), went uncalculated, so the energy above the hull may be too low.", "The formation energy is relative to distorted double hcp Am (antiferromagnetic in r²SCAN, unlike the real metal), solid Hg and hcp Cd.", "The relaxed crystal is itself among the listed phases, one built by analogy with a form of EuHg₂Cd.", "In its magnetic order, a distortion strains the crystal by up to 1.8%, which is averaged out in the structure that is given."]}, "run_times": {"relaxation_and_ground_state": ["r²SCAN single point, 6 runs (spin-polarised): from 7 s (4 atoms, 5×5×5 k-mesh) to 36 s (8 atoms, 256 k-points, light settings) on 4 vCPUs (Intel Xeon), summing to 1.8 min.", "r²SCAN single point, 4 runs (spin-polarised): from 11 s (16 atoms, 128 k-points, light settings) to 85 s (16 atoms, 864 k-points) on 16 vCPUs, summing to 3.0 min.", "r²SCAN relaxation (4 atoms, 7×7×7 k-mesh, spin-polarised, 4 steps): 26 s on 4 vCPUs (Intel Xeon).", "r²SCAN relaxation, 2 runs (spin-polarised): 56 s (4 atoms, 13×13×13 k-mesh, 4 steps) and 90 s (16 atoms, 5×5×5 k-mesh, 5 steps) on 16 vCPUs (Intel Xeon).", "r²SCAN single point with band energies (16 atoms, 864 k-points, bands at 70 k-points, spin-polarised): 3.3 min on 16 vCPUs (Intel Xeon).", "r²SCAN single point with density of states (16 atoms, 75 k-points, 600-point k-mesh for the density of states, spin-polarised): 45 s on 16 vCPUs (Intel Xeon).", "r²SCAN+SOC single point with density of states (16 atoms, 75 k-points, 600-point k-mesh for the density of states): 11 min on 16 vCPUs (Intel Xeon).", "Together these used 5.7 vCPU-hours."]}}